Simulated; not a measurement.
{"film": "amorphous Ga₂O₃", "defect": "two H in an oxygen vacancy", "method": "Plane-wave PAW DFT in VASP 6.6.1, with the potentials In_d, Ga_d_GW, Zn, O and H, at 450 eV, in a periodic amorphous cell of about 72 metal atoms, made self-consistent at the one k-point (¼, ¼, ¼). Each run begins with a rough one in PBEsol, which in a charged cell gives a BRMIX warning, as it starts from neutral atoms. Every run is a single point at a structure that r²SCAN relaxed in our DFT code, in a cell that a learned potential had quenched. A defect's structure is a minimum from a search about one site. It needn't be the lowest there, nor its charge the stable one. The cell has one defect for about 100 O, and a uniform background cancels any charge. Its O are matched to the perfect film's by the least movement, which also names any vacant site, and a distance from the defect is from the nearest of that site and its H. r²SCAN and LAK are meta-GGAs, and HSE06 is a screened hybrid. A shift is a core electron's binding energy, as XPS sees it, less its element's mean in the perfect cell. An initial-state shift has no hole, and is that of the depth of r²SCAN's 1s level, for the metals too. A shift with the hole comes from the cost in total energy of taking an electron from one atom's O 1s, In 3d, Ga 2p or Zn 2p shell and out of the cell, while the valence electrons relax, without spin, and the atoms and the other core electrons are held. That cost less the 1s level's depth is set against its mean over eight O, or two atoms of that metal, drawn at random from the perfect cell, and the difference is added to the initial-state shift. A defect's cell is aligned with the perfect one on the levels of the half of the atoms that lie furthest from the defect. The atoms described are any hydroxyl's O, the nearest metal to any H on metal and, where electrons are trapped, the nearby metal or pair of metals whose spheres gain most s electrons in r²SCAN. Beside an H, those must also match the metals that hold the electrons in our DFT code. If that leaves no O or no metal, the most changed one is added, which is that within 4 Å whose 1s level the defect moves most, up or down. In, Ga and Zn count as bonded to O within 2.65, 2.35 and 2.5 Å, and to H within 2.45, 2.2 and 2.25, and H to O within 1.3.", "film's_making": "The film is modelled by 8 cubic, periodic and stoichiometric cells of 180 atoms, with no surface and no hydrogen of their own. A learned potential cooled each from a melt, at 10 K/ps from 1,900 to 700 K, at no pressure. r²SCAN relaxed the cells to zero pressure, though a cube keeps a shear stress of about 1 GPa, and aged them: it put a vacancy (neutral, and +2) or a proton at each O, or a hydride beside each metal atom, relaxed, undid that and relaxed again, and kept any form that was over 0.04 eV lower with no O–O or metal–metal bond. A wider search can still find lower ones. A sputtered or ALD film isn't made so, and its structure may differ.", "known_errors": "An initial-state shift can have the wrong sign beside a defect: in our first 450 or so defects, r²SCAN's hole added 0.4 to 1.0 eV at a hydroxyl, and took 0.3 to 1.0 eV from a metal with trapped electrons, 0.2 ± 0.1 from a hydride's metal and 0.1 ± 0.2 from an O beside a vacancy. Beside a charged defect that was alone, with no free carriers, the shifts would be roughly 0.2 eV higher for each positive charge and lower for each negative one, which can be 100% of them, and that isn't added. The few drawn atoms leave the zero of the shifts with a hole unsure by about 0.04 eV, or 8% of a shift of 0.5 eV. In five defects' cells, a cutoff of 600 eV or four k-points moved r²SCAN's shifts by at most 0.01 eV, or 2% of their mean size. Between gases, such shifts were within about 5% of those of PySCF with all electrons, though each metal had only two or three gases. No larger cell was tried, and no second code has repeated a film.", "lab_check": "Against hydroxyls' measured O 1s shifts in eight crystalline hydroxides and oxyhydroxides, r²SCAN's were 14% (0.16 eV) off on average, mostly too small, which passes our bar of 25%. LAK's and HSE06's were 12% off. In amorphous InGaZnO₄, ZnGa₂O₄ and ZnAl₂O₄, seven separations of O 1s from a metal's line, less the same in that metal's own oxide, were 92% (0.23 eV) off in r²SCAN, which misses that bar, though the sources themselves scatter by 0.1 to 0.3 eV. The shifts of metal–metal bonds in GaSe and InSe had the right sign and were 33% too small, but are too few for a test. No shift at a vacancy or a hydride was checked.", "series": "XPS shifts: pairs of H in oxygen vacancies in amorphous Ga₂O₃", "cell": {"name": "cell 4, site 93", "atoms_with_no_defect": "Ga72 O108", "side_Å": 12.82, "film's_density_g/cm³": 5.26}, "charge": "0", "hydrogen_is": "two H on metals", "metals_about_the_vacant_site_in_the_perfect_film": "Ga4", "atoms_within_4_Å_of_the_defect_or_described_below,_by_their_numbers_in_this_cell,_xyz_in_Å": "the vacant site: -0.45 -0.08 -0.09; H 179: 0.00 0.00 0.00; H 180: -1.08 2.14 -1.19; Ga 41: 0.27 1.40 0.65; Ga 57: -1.86 3.16 -2.25; Ga 45: -2.39 1.07 -0.57; Ga 31: 0.40 -1.74 0.84; O 113: 0.96 -1.73 -0.94; Ga 38: -0.32 -1.01 -2.11; O 94: -1.56 1.80 1.07; O 157: -3.43 2.39 -1.34; O 171: -0.09 3.82 -2.60; O 88: -1.17 -1.25 1.89; O 131: -1.95 -0.15 -2.01; O 176: 0.63 0.69 -2.48; O 85: -1.61 2.10 -3.81; O 110: 0.91 0.99 2.34; O 79: 1.35 2.65 0.03; Ga 2: 1.26 3.76 -1.35; O 139: -3.48 -0.15 0.30; O 125: 1.90 -1.72 1.88; Ga 10: -2.87 -0.41 2.03; O 129: -2.71 4.85 -2.02; Ga 14: -1.68 3.55 1.73; Ga 53: 0.27 1.49 -4.20; O 134: -1.43 -2.78 -1.86; O 135: -0.36 -3.43 0.90; O 174: -2.18 4.94 0.62; Ga 7: 2.43 0.33 -2.69; Ga 49: 1.70 -0.44 3.20; Ga 16: -0.57 -3.97 -0.82; Ga 9: -1.89 -3.10 2.06; O 99: 0.58 -1.87 -3.49", "atoms": [{"line": "O 1s of atom 113", "is": "the most changed O within 4 Å", "neighbours_(and_how_many_O_each_metal_has)": "Ga at 1.86 Å (4 O), Ga at 1.88 Å (5 O), Ga at 2.00 Å (6 O); H at 2.19 Å", "from_the_defect_Å": 2.19, "in_the_perfect_film": "Ga at 1.91 Å (6 O), Ga at 1.92 Å (6 O), Ga at 1.93 Å (5 O)", "moved_from_there_Å": 0.15, "initial-state_shift_in_r²SCAN_eV": -0.02, "of_which_the_change_from_the_perfect_film_eV": 0.73, "shift_with_the_hole_eV": {"r²SCAN": -0.09, "LAK": -0.11, "HSE06": -0.08}}, {"line": "Ga 2p of atom 41", "is": "the nearest metal to an H on metal", "neighbours": "O at 1.77, 1.86 and 1.92 Å; H at 1.56 Å; nearest metal Ga at 2.94 Å", "from_the_defect_Å": 1.56, "in_the_perfect_film": "O at 1.77, 1.85, 1.86 and 1.87 Å; nearest metal Ga at 2.90 Å", "moved_from_there_Å": 0.12, "initial-state_shift_in_r²SCAN_eV": 0.04, "of_which_the_change_from_the_perfect_film_eV": 0.12, "shift_with_the_hole_eV": {"r²SCAN": -0.12, "LAK": -0.17, "HSE06": -0.15}}, {"line": "Ga 2p of atom 57", "is": "the nearest metal to an H on metal", "neighbours": "O at 1.90, 1.90, 1.92 and 1.98 Å; H at 1.67 Å; nearest metal Ga at 2.74 Å", "from_the_defect_Å": 1.67, "in_the_perfect_film": "O at 1.85, 1.87, 1.87 and 1.88 Å; nearest metal Ga at 2.95 Å", "moved_from_there_Å": 0.22, "initial-state_shift_in_r²SCAN_eV": -0.01, "of_which_the_change_from_the_perfect_film_eV": -0.47, "shift_with_the_hole_eV": {"r²SCAN": -0.17, "LAK": -0.18, "HSE06": -0.17}}], "other_atoms_within_4_Å": {"columns": "the atom (and its neighbours), its distance from the defect in Å, its initial-state shift in r²SCAN, and the change in that from the perfect film, in eV", "rows": ["Ga 45 (4 O and 1 H, was 5 O) 1.80 0.15 0.07", "Ga 31 (4 O and 1 H, was 5 O) 1.97 0.28 0.35", "Ga 38 (5 O, was 6 O) 2.24 -0.09 0.42", "O 94 (Ga3) 2.33 0.51 0.18", "O 157 (Ga3) 2.37 -0.10 -0.37", "O 171 (Ga3) 2.40 -0.23 -0.43", "O 88 (Ga3) 2.40 0.10 0.38", "O 131 (Ga3) 2.43 0.19 0.40", "O 176 (Ga3) 2.59 -0.04 0.03", "O 85 (Ga3) 2.68 -0.27 -0.11", "O 110 (Ga3) 2.70 0.22 -0.20", "O 79 (Ga2) 2.76 -0.62 -0.16", "Ga 2 (4 O) 2.85 -0.47 -0.18", "O 139 (Ga3) 3.06 -0.04 -0.10", "O 125 (Ga3) 3.18 0.40 0.15", "Ga 10 (4 O) 3.23 0.15 0.08", "O 129 (Ga3) 3.27 -0.01 -0.15", "Ga 14 (4 O) 3.29 0.30 0.09", "Ga 53 (5 O) 3.36 -0.06 -0.06", "O 134 (Ga3) 3.37 -0.10 0.18", "O 135 (Ga3) 3.50 -0.01 0.08", "O 174 (Ga3) 3.51 0.28 0.08", "Ga 7 (4 O) 3.64 0.13 0.02", "Ga 49 (4 O) 3.65 0.28 0.02", "Ga 16 (4 O) 3.97 -0.33 0.11", "Ga 9 (5 O) 3.97 -0.07 0.14", "O 99 (Ga3) 3.98 -0.46 0.25"]}, "initial-state_shifts_in_r²SCAN_of_the_cell's_107_O": {"mean_change_from_the_perfect_film_of_the_17_within_4_Å_eV": 0.06, "greatest_eV": {"here": 0.86, "at_the_same_sites_in_the_perfect_film": 0.87}, "number_over_+0.8_eV": {"here": 2, "at_the_same_sites_in_the_perfect_film": 2}}, "mean_seconds_for_one_hole_on_16_vCPUs,_with_the_last_two_starting_from_r²SCAN's_orbitals": {"the start in PBEsol": 351, "r²SCAN": 474, "LAK": 448, "HSE06": 3313}, "run_times": ["r²SCAN ground state, with core levels and field gradients, in VASP, 2 runs (180 to 181 atoms): 483 to 614 s each on 16 vCPUs (Intel Xeon).", "single points with a core hole in r²SCAN, then LAK, then HSE06, in VASP, 3 runs (181 atoms): 4,252 to 4,809 s each on 16 vCPUs (AMD EPYC, Intel Xeon).", "LAK ground state, with core levels and field gradients, in VASP (181 atoms): 596 s on 16 vCPUs (Intel Xeon).", "HSE06 ground state, with core levels and field gradients, in VASP (181 atoms): 3,358 s on 16 vCPUs (Intel Xeon)."]}